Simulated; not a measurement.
{"formula": "K5NaO2Cl2", "space_group": "Amm2", "property": "effective masses", "method": {"name": "r²SCAN+rVV10 without spin–orbit coupling or phonons, as the bare bands' conductivity masses, averaged over each edge's carriers at 300 K", "program": "The DFT code and BoltzTraP2 26.3.1", "known_error": "In our tests against HSE06 with spin–orbit coupling, r²SCAN's mean masses were 8% off for the electrons of 12 semiconductors and 13% off for the holes of nine, which were mostly too light."}, "notes": ["A carrier's mass is the harmonic mean over directions.", "The distance to the next band is the least at one k-point, among the states within 0.1 eV of the edge.", "Values are capped at 50 mₑ. A heavier mass is only rough, and the interpolation's noise can make it far too light.", "The remaining notes are on the crystal's structure and ground state.", "The gap in r²SCAN+rVV10 is typically 20 to 30% too narrow, by our tests."], "structure": {"cell": {"a": 5.191, "b": 9.342, "c": 10.084}, "sites": [["K", "2a", 0, 0, 0], ["K", "4d", 0, 0.1956, 0.2965], ["K", "4e", 0.5, 0.2325, 0.544], ["Na", "2a", 0, 0, 0.6073], ["O", "4d", 0, 0.2275, 0.5499], ["Cl", "2b", 0.5, 0, 0.2574], ["Cl", "2b", 0.5, 0, 0.801]], "relaxed_in": "r²SCAN+rVV10", "starting_structure": "a calculated one, made by putting other elements into a structure from the Materials Project or the Crystallography Open Database and relaxing it with the learned potential PET-OMat"}, "values": {"electron_mass_mₑ": 0.44, "electron_masses_by_direction_mₑ": {"along b": 0.43, "along a": 0.44, "along c": 0.45}, "electron_density_of_states_mass_mₑ": 0.43, "effective_density_of_conduction_states_at_300_K_per_cm3": 7.1e+18, "conduction_bottom_at": "Γ", "distance_to_the_next_conduction_band_eV": 1.84, "hole_mass_mₑ": 2.2, "hole_masses_by_direction_mₑ": {"along a": 1.0, "along c": 3.1, "along b": "over 50"}, "hole_density_of_states_mass_mₑ": 7.4, "effective_density_of_valence_states_at_300_K_per_cm3": 5.1e+20, "valence_top_at": "Γ", "distance_to_the_next_valence_band_eV": 0.0}, "ground_state": {"method": "r²SCAN+rVV10", "program": "dft", "energy_above_hull_meV_per_atom": 36, "magnetic_order": "none"}, "notes_on_the_results": {"notes": ["Holes, whose edge lies at Γ: 1.00 mₑ along a, 3.10 along c and 60 along b, with a harmonic mean of 2.25. Their density-of-states mass, with all bands and valleys, is 7.40 mₑ. At the edge's own wavevector, the next band lies 0.04 eV lower. Among the states within 0.1 eV of the edge, that vertical distance falls to zero."]}, "run_times": {"this_property": ["r²SCAN+rVV10 single point with band energies, 2 runs (10 atoms, 48 k-points): 10 s (bands at 1 k-point) and 14 s (bands at 45 k-points) on 4 vCPUs (Intel Xeon).", "r²SCAN+rVV10 single point with band energies, 5 runs (10 atoms, 48 k-points): from 10 s to 30 s (both of those: bands at 320 k-points) on 16 vCPUs, summing to 87 s.", "BoltzTraP2, band interpolation and Boltzmann transport (10 atoms, 6 bands, 611 irreducible k-points): 20 s on 4 vCPUs (AMD EPYC).", "Together these used 26 vCPU-minutes."]}}